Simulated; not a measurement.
{"formula": "Bi8Se9", "space_group": "R-3m", "property": "shifts of the vibrations at Γ with pressure", "method": {"name": "harmonic modes at Γ, from force constants by displacements in r²SCAN+rVV10, in cells with 2% less and more volume, with the shape and atoms relaxed", "program": "The DFT code, with our own scripts for the modes and their slopes", "known_error": "In our only test on a metal, Sb, the slope was nearly twice the measured one, while in 14 insulators without moments, half of 62 measured slopes, all under 10 cm⁻¹ per GPa, were met within 0.4."}, "notes": ["A Grüneisen parameter is −d ln ν/d ln V, and a slope is that times the frequency over the bulk modulus, both at zero pressure and 0 K.", "Under 50 cm⁻¹ neither a Grüneisen parameter nor a slope counts as a value, since a small error in the forces can change them much.", "In our tests, two codes' Grüneisen parameters differed by up to 0.15 for lines above 170 cm⁻¹, and mostly by up to 0.4 for those from 90 to 150, and none under 90 was compared. For a line near 90 cm⁻¹ that pressure softens fast, they were −5.9 and −4.4.", "In our tests on 20 non-magnetic metals in r²SCAN, 1.5 times the k-points along each axis changed the highest line's Grüneisen parameter by 3% or less in 18, and by 10 and 14% in the other two.", "The k-points can move a metal's low modes far: in our tests a denser mesh raised one by half in one metal, and made a large imaginary one real in another.", "The vibrations are calculated without spin–orbit coupling, which can shift them with such heavy atoms."], "caution": "Some of these results are doubtful; see the notes after them.", "structure": {"cell": {"a": 4.19, "c": 99.802}, "sites": [["Bi", "6c", 0, 0, 0.1154], ["Bi", "6c", 0, 0, 0.1755], ["Bi", "6c", 0, 0, 0.3525], ["Bi", "6c", 0, 0, 0.4106], ["Se", "3a", 0, 0, 0], ["Se", "6c", 0, 0, 0.0621], ["Se", "6c", 0, 0, 0.2367], ["Se", "6c", 0, 0, 0.2989], ["Se", "6c", 0, 0, 0.4643]], "relaxed_in": "r²SCAN+rVV10", "starting_structure": "a calculated one from the Materials Project"}, "values": {"highest_mode_slope_cm-1_per_GPa": 2.5, "highest_mode_gruneisen_parameter": 0.45, "least_gruneisen_parameter_of_modes_from_50_cm-1": 0.0, "modes": [{"frequency_cm-1": 13, "symmetry": "Eg", "allowed_in": "Raman", "gruneisen_parameter": null, "slope_cm-1_per_GPa": null, "kinetic_energy_and_motion": "Bi 70%, Se 30%"}, {"frequency_cm-1": 14, "symmetry": "Eu", "allowed_in": "infrared", "gruneisen_parameter": null, "slope_cm-1_per_GPa": null, "kinetic_energy_and_motion": "Bi 76%, Se 24%"}, {"frequency_cm-1": 19, "symmetry": "A1g", "allowed_in": "Raman", "gruneisen_parameter": null, "slope_cm-1_per_GPa": null, "kinetic_energy_and_motion": "Bi 64%, Se 36%"}, {"frequency_cm-1": 20, "symmetry": "A2u", "allowed_in": "infrared", "gruneisen_parameter": null, "slope_cm-1_per_GPa": null, "kinetic_energy_and_motion": "Bi 75%, Se 25%"}, {"frequency_cm-1": 21, "symmetry": "Eu", "allowed_in": "infrared", "gruneisen_parameter": null, "slope_cm-1_per_GPa": null, "kinetic_energy_and_motion": "Bi 92%"}, {"frequency_cm-1": 30, "symmetry": "A2u", "allowed_in": "infrared", "gruneisen_parameter": null, "slope_cm-1_per_GPa": null, "kinetic_energy_and_motion": "Bi 83%, Se 17%"}, {"frequency_cm-1": 39, "symmetry": "Eg", "allowed_in": "Raman", "gruneisen_parameter": null, "slope_cm-1_per_GPa": null, "kinetic_energy_and_motion": "Bi 83%, Se 17%"}, {"frequency_cm-1": 40, "symmetry": "Eu", "allowed_in": "infrared", "gruneisen_parameter": null, "slope_cm-1_per_GPa": null, "kinetic_energy_and_motion": "Bi 84%, Se 16%"}, {"frequency_cm-1": 40, "symmetry": "Eg", "allowed_in": "Raman", "gruneisen_parameter": null, "slope_cm-1_per_GPa": null, "kinetic_energy_and_motion": "Bi 84%, Se 16%"}, {"frequency_cm-1": 66, "symmetry": "A1g", "allowed_in": "Raman", "gruneisen_parameter": 0.8, "slope_cm-1_per_GPa": 1.6, "kinetic_energy_and_motion": "Bi 67%, Se 33%"}, {"frequency_cm-1": 69, "symmetry": "A2u", "allowed_in": "infrared", "gruneisen_parameter": 1.4, "slope_cm-1_per_GPa": 3.0, "kinetic_energy_and_motion": "Bi 68%, Se 32%"}, {"frequency_cm-1": 71, "symmetry": "A1g", "allowed_in": "Raman", "gruneisen_parameter": 1.6, "slope_cm-1_per_GPa": 3.5, "kinetic_energy_and_motion": "Bi 68%, Se 32%"}, {"frequency_cm-1": 76, "symmetry": "Eu", "allowed_in": "infrared", "gruneisen_parameter": 2.4, "slope_cm-1_per_GPa": 5.8, "kinetic_energy_and_motion": "Se 69%, Bi 31%; stretches Bi–Se"}, {"frequency_cm-1": 84, "symmetry": "Eg", "allowed_in": "Raman", "gruneisen_parameter": 2.8, "slope_cm-1_per_GPa": 7.4, "kinetic_energy_and_motion": "Se 73%, Bi 27%; stretches Bi–Se"}, {"frequency_cm-1": 85, "symmetry": "Eu", "allowed_in": "infrared", "gruneisen_parameter": 3.0, "slope_cm-1_per_GPa": 8.2, "kinetic_energy_and_motion": "Se 76%, Bi 24%; stretches Bi–Se"}, {"frequency_cm-1": 104, "symmetry": "Eg", "allowed_in": "Raman", "gruneisen_parameter": 0.1, "slope_cm-1_per_GPa": 0.4, "kinetic_energy_and_motion": "Bi 100%; stretches Bi–Bi"}, {"frequency_cm-1": 130, "symmetry": "Eg", "allowed_in": "Raman", "gruneisen_parameter": 0.6, "slope_cm-1_per_GPa": 2.4, "kinetic_energy_and_motion": "Se 83%, Bi 17%; stretches Bi–Se"}, {"frequency_cm-1": 131, "symmetry": "Eu", "allowed_in": "infrared", "gruneisen_parameter": 0.7, "slope_cm-1_per_GPa": 2.8, "kinetic_energy_and_motion": "Se 85%, Bi 15%; stretches Bi–Se"}, {"frequency_cm-1": 133, "symmetry": "A1g", "allowed_in": "Raman", "gruneisen_parameter": 0.0, "slope_cm-1_per_GPa": 0.0, "kinetic_energy_and_motion": "Bi 97%; stretches Bi–Bi"}, {"frequency_cm-1": 133, "symmetry": "Eg", "allowed_in": "Raman", "gruneisen_parameter": 0.7, "slope_cm-1_per_GPa": 3.1, "kinetic_energy_and_motion": "Se 88%; stretches Bi–Se"}, {"frequency_cm-1": 136, "symmetry": "Eu", "allowed_in": "infrared", "gruneisen_parameter": 0.5, "slope_cm-1_per_GPa": 2.2, "kinetic_energy_and_motion": "Se 97%; stretches Bi–Se"}, {"frequency_cm-1": 138, "symmetry": "Eg", "allowed_in": "Raman", "gruneisen_parameter": 0.9, "slope_cm-1_per_GPa": 4.2, "kinetic_energy_and_motion": "Se 92%; stretches Bi–Se"}, {"frequency_cm-1": 139, "symmetry": "Eu", "allowed_in": "infrared", "gruneisen_parameter": 0.9, "slope_cm-1_per_GPa": 4.0, "kinetic_energy_and_motion": "Se 95%; stretches Bi–Se"}, {"frequency_cm-1": 148, "symmetry": "A2u", "allowed_in": "infrared", "gruneisen_parameter": 0.2, "slope_cm-1_per_GPa": 1.1, "kinetic_energy_and_motion": "Se 90%; stretches Bi–Se"}, {"frequency_cm-1": 155, "symmetry": "A1g", "allowed_in": "Raman", "gruneisen_parameter": 0.5, "slope_cm-1_per_GPa": 2.5, "kinetic_energy_and_motion": "Se 98%; stretches Bi–Se"}, {"frequency_cm-1": 157, "symmetry": "A2u", "allowed_in": "infrared", "gruneisen_parameter": 0.6, "slope_cm-1_per_GPa": 3.0, "kinetic_energy_and_motion": "Se 100%; stretches Bi–Se"}, {"frequency_cm-1": 164, "symmetry": "A2u", "allowed_in": "infrared", "gruneisen_parameter": 0.3, "slope_cm-1_per_GPa": 1.3, "kinetic_energy_and_motion": "Se 74%, Bi 26%; stretches Bi–Se"}, {"frequency_cm-1": 170, "symmetry": "A1g", "allowed_in": "Raman", "gruneisen_parameter": 0.41, "slope_cm-1_per_GPa": 2.2, "kinetic_energy_and_motion": "Se 63%, Bi 37%; stretches Bi–Se"}, {"frequency_cm-1": 175, "symmetry": "A2u", "allowed_in": "infrared", "gruneisen_parameter": 0.46, "slope_cm-1_per_GPa": 2.5, "kinetic_energy_and_motion": "Se 65%, Bi 35%; stretches Bi–Se"}, {"frequency_cm-1": 176, "symmetry": "A1g", "allowed_in": "Raman", "gruneisen_parameter": 0.35, "slope_cm-1_per_GPa": 1.9, "kinetic_energy_and_motion": "Se 67%, Bi 33%; stretches Bi–Se"}, {"frequency_cm-1": 177, "symmetry": "A2u", "allowed_in": "infrared", "gruneisen_parameter": 0.46, "slope_cm-1_per_GPa": 2.5, "kinetic_energy_and_motion": "Se 68%, Bi 32%; stretches Bi–Se"}, {"frequency_cm-1": 178, "symmetry": "A1g", "allowed_in": "Raman", "gruneisen_parameter": 0.45, "slope_cm-1_per_GPa": 2.5, "kinetic_energy_and_motion": "Se 68%, Bi 32%; stretches Bi–Se"}], "bulk_modulus_GPa": 32, "percent_change_of_axes_for_1_percent_of_volume": {"a": 0.14, "c": 0.72}}, "ground_state": {"method": "r²SCAN+rVV10", "program": "dft", "energy_above_hull_meV_per_atom": 4, "magnetic_order": "none"}, "notes_on_the_results": {"notes": ["If it's really a metal, free electrons largely hide the infrared lines.", "The lowest frequency is too near zero to tell whether the crystal would distort, since for such a vibration a real one under 20 cm⁻¹ can't be told from an imaginary one.", "A separate calculation of its harmonic spectrum, by frozen waves, found no imaginary mode at its own wavevectors.", "The remaining notes are on the crystal's structure and ground state.", "The ground state's bands, in r²SCAN+rVV10, touch or overlap only slightly, and that functional can close a real gap.", "Spin–orbit coupling takes the ground state's density of states at the Fermi level from 0.04 to 0.09 per eV per atom."]}, "run_times": {"this_property": ["r²SCAN+rVV10 relaxation in a fixed cell, 7 runs (17 atoms, 100 k-points): from 16 s (3 steps) to 24 s (5 steps) on 16 vCPUs (AMD EPYC), summing to 2.3 min.", "r²SCAN+rVV10 finite-difference Γ-point phonons with their ground state, 3 runs (17 atoms, 256 k-points): 29 to 34 min each on 16 vCPUs (AMD EPYC), summing to 92 min.", "Together these used 25 vCPU-hours."]}}